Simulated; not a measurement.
{"formula": "C13H14O5", "space_group": "P2_1", "property": "Bader charges", "method": {"name": "r²SCAN+rVV10, with Bader's analysis of the density", "program": "our DFT code", "known_error": "In our tests on over 100 crystals, our DFT code's and VASP's mean charges of an element differed by 0.01 e in the median, and by about 0.3 e at most, in perchlorates, where our DFT code's match a calculation with all the electrons."}, "notes": ["Sites are numbered by element in the order of the structure's list, and are given only where an element's atoms differ by 0.05 e or more.", "A Bader charge is not an oxidation state: in a salt it's usually smaller, and in an alloy it also counts how the atoms share the space.", "Our own script averages the atoms' charges, and gives any maximum of the density on a bond between two like atoms of a non-metal or metalloid to those atoms.", "The remaining notes are on the crystal's structure and ground state.", "In a crystal of molecules, the gap in r²SCAN+rVV10 was typically 35 to 45% narrower than by G₀W₀ in our tests."], "values": {"mean_charges_e": {"C": 0.32, "H": 0.1, "O": -1.11}, "charges_of_unlike_sites_e": {"C1": -0.03, "C2": -0.05, "C3": 0.99, "C4": -0.02, "C5": 0.47, "C6": -0.04, "C7": 0.55, "C8": 0.47, "C9": -0.06, "C10": -0.05, "C11": 0.46, "C12": 0.46, "C13": 0.99, "H1": 0.07, "H2": 0.05, "H3": 0.06, "H4": 0.04, "H5": 0.62, "H6": 0.04, "H7": 0.08, "H8": 0.06, "H9": 0.05, "H10": 0.1, "H11": 0.05, "H12": 0.09, "H13": 0.05, "H14": 0.05, "O1": -1.1, "O2": -1.18, "O3": -1.1, "O4": -1.1, "O5": -1.09}, "mean_basin_volumes_Å3": {"C": 8.6, "H": 6.0, "O": 14.0}}, "structure": {"cell": {"a": 6.155, "b": 7.005, "c": 12.614, "beta": 95.65}, "sites": [["C", "2a", 0.0079, -0.0226, 0.4447], ["C", "2a", 0.0384, 0.5929, 0.6445], ["C", "2a", 0.0784, 0.3265, 0.2218], ["C", "2a", 0.1258, 0.2023, 0.3175], ["C", "2a", 0.1373, 0.6064, 0.1458], ["C", "2a", 0.2188, 0.9716, 0.4952], ["C", "2a", 0.2381, 0.8051, 0.1605], ["C", "2a", 0.2741, 0.4586, 0.092], ["C", "2a", 0.3379, 0.1944, 0.3676], ["C", "2a", 0.3844, 0.0789, 0.4564], ["C", "2a", 0.408, 0.1862, 0.74], ["C", "2a", 0.4871, 0.7988, 0.1648], ["C", "2a", 0.4818, 0, 0.8894], ["H", "2a", 0.0243, 0.1215, 0.8985], ["H", "2a", 0.0895, 0.8067, 0.8148], ["H", "2a", 0.119, 0.3916, 0.5251], ["H", "2a", 0.2025, 0.599, 0.6849], ["H", "2a", 0.1851, 0.0498, 0.0881], ["H", "2a", 0.193, 0.8623, 0.2363], ["H", "2a", 0.2248, 0.448, 0.0068], ["H", "2a", 0.2531, 0.8843, 0.5657], ["H", "2a", 0.2401, 0.231, 0.7163], ["H", "2a", 0.3863, 0.9023, 0.9336], ["H", "2a", 0.4477, 0.443, 0.8416], ["H", "2a", 0.4623, 0.2799, 0.335], ["H", "2a", 0.451, 0.5731, 0.504], ["H", "2a", 0.4961, 0.6922, 0.3283], ["O", "2a", 0.1151, 0.5197, 0.247], ["O", "2a", 0.1474, 0.9161, 0.0733], ["O", "2a", 0.2261, 0.283, 0.143], ["O", "2a", 0.4038, 0.9943, 0.7796], ["O", "2a", 0.448, 0.1889, 0.9233]], "relaxed_in": "r²SCAN+rVV10", "starting_structure": "a measured one from the Crystallography Open Database"}, "ground_state": {"method": "r²SCAN+rVV10", "program": "our DFT code", "energy_above_hull_meV_per_atom": 249, "magnetic_order": "none"}, "notes_on_the_results": {"notes": ["The remaining notes are on the crystal's structure and ground state.", "Its volume ends 7% smaller than in the measured structure from which it began. The calculation leaves out thermal and zero-point expansion."]}, "run_times": {"this_property": ["Our DFT code, r²SCAN+rVV10 single point with Bader charges (64 atoms, 72 k-points): 63 s on 16 vCPUs (Intel Xeon)."]}}